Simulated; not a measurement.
{"formula": "Cs3Cr2O8H", "space_group": "C2/m", "property": "Bader charges", "method": {"name": "r²SCAN, with Bader's analysis of the density", "program": "our DFT code", "known_error": "In our tests on over 100 crystals, our DFT code's and VASP's mean charges of an element differed by 0.01 e in the median, and by about 0.3 e at most, in perchlorates, where our DFT code's match a calculation with all the electrons."}, "notes": ["Sites are numbered by element in the order of the structure's list, and are given only where an element's atoms differ by 0.05 e or more.", "A Bader charge is not an oxidation state: in a salt it's usually smaller, and in an alloy it also counts how the atoms share the space.", "Our own script averages the atoms' charges, and gives any maximum of the density on a bond between two like atoms of a non-metal or metalloid to those atoms.", "The remaining notes are on the crystal's structure and ground state.", "In a chromate or an alkali metal's vanadate, the gap in r²SCAN can be too wide, as four were by 15 to 23% in our tests."], "values": {"mean_charges_e": {"Cs": 0.91, "Cr": 2.17, "O": -0.96, "H": 0.63}, "charges_of_unlike_sites_e": {"O1": -0.91, "O2": -1.08, "O3": -0.93}, "mean_basin_volumes_Å3": {"Cs": 34.6, "Cr": 7.3, "O": 18.1, "H": 1.2}}, "structure": {"cell": {"a": 10.863, "b": 6.208, "c": 8.541, "beta": 112.55}, "sites": [["Cs", "2a", 0, 0, 0], ["Cs", "4i", 0.2009, 0, 0.617], ["Cr", "4i", 0.4273, 0, 0.2326], ["O", "4i", 0.2893, 0, 0.2639], ["O", "4i", 0.3959, 0, 0.0203], ["O", "8j", 0.0142, 0.2855, 0.3136], ["H", "2b", 0, 0.5, 0]], "relaxed_in": "r²SCAN", "starting_structure": "a calculated one, made by putting other elements into a structure from the Materials Project or the Crystallography Open Database and relaxing it with the learned potential PET-OMat"}, "ground_state": {"method": "r²SCAN", "program": "our DFT code", "energy_above_hull_meV_per_atom": 3, "magnetic_order": "none"}, "run_times": {"this_property": ["Our DFT code, r²SCAN single point with Bader charges (14 atoms, 144 k-points): 35 s on 4 vCPUs (Intel Xeon)."]}}